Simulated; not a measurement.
{"material": "amorphous Hf₀.₆B₀.₄O₁.₈ on GaN", "family": "amorphous insulators on GaN and silicon carbide", "design": {"channel": "GaN", "host": "Hf", "guest": "B", "share": 0.4, "nitrogen": 0}, "what": "one periodic stack of amorphous Hf₀.₆B₀.₄O₁.₈ and GaN(0001), with two interfaces", "formula": "Ga120Hf24B16H18N120O81", "method": "Quenched from the melt with the learned potential PET-MAD, and partly relaxed in r²SCAN with the channel's inner planes held. The barriers use this stack's line-up, HSE06 edges for the channel, and dielectric-dependent PBE0 edges for the vibrating glass. The channel is two mirrored halves, whose backs are capped with hydrogen and face each other across a gap.", "check_against_measurements": {"summary": "Barriers for holes were compared with 18 photoemission values from three groups, mostly of simple oxides on GaN. A change of insulator within one group's values was 0.63 eV off, against 1.03 eV for predicting no change, but among the metal oxides alone it was hardly better than predicting no change. Barriers for electrons failed the same check (1.6 eV off, no better than no change), and oxynitrides, the interface's own dipole and the other properties are unchecked.", "properties": {"barrier for holes": {"bar": "missed, with an error in a change of 0.63 eV, where 0.5 was allowed and predicting no change gives 1.03", "least_change_taken_as_resolved": "0.65 eV"}}, "failed": {"barrier for electrons": "an error in a change of 1.63 eV, against a bar of 0.50 and 1.60 for predicting no change"}}, "known_limit": "Against 12 measured cases on GaN and SiC, ten of this method's conduction edges were within about 0.8 eV, as often high as low. MgO's was about 3 eV too low, and that of an oxide of Al and Ti 1.5 eV too high. So a change in the barrier for electrons between insulators was no better than predicting none.", "caveats": ["By our own rule, a cell is partly crystallised if its cations' strongest Bragg peak is over half a perfect crystal's. Glassy ones have 0.15 to 0.4 of it, and some lie between.", "The hybrid's gaps of these glasses can miss those of real films by about 2 eV either way. Silica's is 9.9 eV against a measured 8.9 (Afanas'ev and Stesmans, 2000), and MgO's barriers on GaN are 2.3 eV for holes and 0.1 for electrons, against a measured 1.2 and 2.8 (Supardan and colleagues, 2019)."], "against_photoemission": "This very pair wasn't compared. In the check's HfO₂ on GaN, the barrier for holes is 0.31 eV above the median of 2 series of measurements (whose values span 1.3 eV). This design may miss by another amount.", "quench_ps": 13.8, "partly_crystallised": false, "strongest_bragg_peak_of_the_cations": 0.248, "barriers_ev": {"electrons": 2.672, "holes": 1.185}, "r2scan_gap_at_one_k_point_ev": 2.376, "largest_force_left_ev_angstrom": 0.026, "structure_from_learned_potential": {"lattice_angstrom": [[9.567, 5.524, 0.0], [-9.567, 5.524, 0.0], [0.0, 0.0, 46.284]], "sites_fractional": [["Ga", 0.9951, 0.5015, 0.6068], ["Ga", 0.1653, 0.8349, 0.6086], ["Ga", 0.002, 0.9999, 0.6057], ["Ga", 0.164, 0.3339, 0.6054], ["Ga", 0.3379, 0.6727, 0.6071], ["Ga", 0.332, 0.1705, 0.6061], ["Ga", 0.5005, 0.5008, 0.608], ["Ga", 0.6685, 0.8341, 0.6082], ["Ga", 0.4958, 0.998, 0.6035], ["Ga", 0.6706, 0.3396, 0.6068], ["Ga", 0.8342, 0.6691, 0.6056], ["Ga", 0.835, 0.1695, 0.5994], ["N", 0.1671, 0.6683, 0.5943], ["N", 0.3298, 0.0011, 0.5922], ["N", 0.1663, 0.1677, 0.5914], ["N", 0.3332, 0.5029, 0.5938], ["N", 0.5054, 0.836, 0.5919], ["N", 0.5011, 0.3343, 0.593], ["N", 0.6653, 0.668, 0.5931], ["N", 0.8345, 0.0013, 0.5927], ["N", 0.6652, 0.1674, 0.5928], ["N", 0.8326, 0.5036, 0.5911], ["N", 0.0024, 0.8349, 0.5918], ["N", 0.9989, 0.3381, 0.5912], ["Ga", 0.1669, 0.6675, 0.5512], ["Ga", 0.3312, 0.9997, 0.5502], ["Ga", 0.1668, 0.1664, 0.5499], ["Ga", 0.3341, 0.5009, 0.5509], ["Ga", 0.501, 0.833, 0.55], ["Ga", 0.5001, 0.3337, 0.5507], ["Ga", 0.6663, 0.6664, 0.5508], ["Ga", 0.8333, 0.9981, 0.5497], ["Ga", 0.6652, 0.1673, 0.5495], ["Ga", 0.8334, 0.5008, 0.5499], ["Ga", 0.0009, 0.8331, 0.5502], ["Ga", 0.0015, 0.3358, 0.5491], ["N", 0.0, 0.5, 0.5363], ["N", 0.1667, 0.8333, 0.5363], ["N", 0.0, 0.0, 0.5363], ["N", 0.1667, 0.3333, 0.5363], ["N", 0.3333, 0.6667, 0.5363], ["N", 0.3333, 0.1667, 0.5363], ["N", 0.5, 0.5, 0.5363], ["N", 0.6667, 0.8333, 0.5363], ["N", 0.5, 0.0, 0.5363], ["N", 0.6667, 0.3333, 0.5363], ["N", 0.8333, 0.6667, 0.5363], ["N", 0.8333, 0.1667, 0.5363], ["Ga", 0.0, 0.5, 0.494], ["Ga", 0.1667, 0.8333, 0.494], ["Ga", 0.0, 0.0, 0.494], ["Ga", 0.1667, 0.3333, 0.494], ["Ga", 0.3333, 0.6667, 0.494], ["Ga", 0.3333, 0.1667, 0.494], ["Ga", 0.5, 0.5, 0.494], ["Ga", 0.6667, 0.8333, 0.494], ["Ga", 0.5, 0.0, 0.494], ["Ga", 0.6667, 0.3333, 0.494], ["Ga", 0.8333, 0.6667, 0.494], ["Ga", 0.8333, 0.1667, 0.494], ["N", 0.1667, 0.6667, 0.4801], ["N", 0.3333, 1.0, 0.4801], ["N", 0.1667, 0.1667, 0.4801], ["N", 0.3333, 0.5, 0.4801], ["N", 0.5, 0.8333, 0.4801], ["N", 0.5, 0.3333, 0.4801], ["N", 0.6667, 0.6667, 0.4801], ["N", 0.8333, 1.0, 0.4801], ["N", 0.6667, 0.1667, 0.4801], ["N", 0.8333, 0.5, 0.4801], ["N", 0.0, 0.8333, 0.4801], ["N", 1.0, 0.3333, 0.4801], ["Ga", 0.1667, 0.6667, 0.4379], ["Ga", 0.3333, 1.0, 0.4379], ["Ga", 0.1667, 0.1667, 0.4379], ["Ga", 0.3333, 0.5, 0.4379], ["Ga", 0.5, 0.8333, 0.4379], ["Ga", 0.5, 0.3333, 0.4379], ["Ga", 0.6667, 0.6667, 0.4379], ["Ga", 0.8333, 1.0, 0.4379], ["Ga", 0.6667, 0.1667, 0.4379], ["Ga", 0.8333, 0.5, 0.4379], ["Ga", 0.0, 0.8333, 0.4379], ["Ga", 1.0, 0.3333, 0.4379], ["N", 0.0, 0.5, 0.424], ["N", 0.1667, 0.8333, 0.424], ["N", 0.0, 0.0, 0.424], ["N", 0.1667, 0.3333, 0.424], ["N", 0.3333, 0.6667, 0.424], ["N", 0.3333, 0.1667, 0.424], ["N", 0.5, 0.5, 0.424], ["N", 0.6667, 0.8333, 0.424], ["N", 0.5, 0.0, 0.424], ["N", 0.6667, 0.3333, 0.424], ["N", 0.8333, 0.6667, 0.424], ["N", 0.8333, 0.1667, 0.424], ["Ga", 0.0, 0.5, 0.3817], ["Ga", 0.1667, 0.8333, 0.3817], ["Ga", 0.0, 0.0, 0.3817], ["Ga", 0.1667, 0.3333, 0.3817], ["Ga", 0.3333, 0.6667, 0.3817], ["Ga", 0.3333, 0.1667, 0.3817], ["Ga", 0.5, 0.5, 0.3817], ["Ga", 0.6667, 0.8333, 0.3817], ["Ga", 0.5, 0.0, 0.3817], ["Ga", 0.6667, 0.3333, 0.3817], ["Ga", 0.8333, 0.6667, 0.3817], ["Ga", 0.8333, 0.1667, 0.3817], ["N", 0.1667, 0.6667, 0.3679], ["N", 0.3333, 1.0, 0.3679], ["N", 0.1667, 0.1667, 0.3679], ["N", 0.3333, 0.5, 0.3679], ["N", 0.5, 0.8333, 0.3679], ["N", 0.5, 0.3333, 0.3679], ["N", 0.6667, 0.6667, 0.3679], ["N", 0.8333, 1.0, 0.3679], ["N", 0.6667, 0.1667, 0.3679], ["N", 0.8333, 0.5, 0.3679], ["N", 0.0, 0.8333, 0.3679], ["N", 1.0, 0.3333, 0.3679], ["H", 0.3333, 1.0, 0.3459], ["H", 0.1667, 0.1667, 0.3459], ["H", 0.3333, 0.5, 0.3459], ["H", 0.5, 0.8333, 0.3459], ["H", 0.6667, 0.6667, 0.3459], ["H", 0.6667, 0.1667, 0.3459], ["H", 0.8333, 0.5, 0.3459], ["H", 0.0, 0.8333, 0.3459], ["H", 1.0, 0.3333, 0.3459], ["Ga", 0.994, 0.4914, 0.9975], ["Ga", 0.1647, 0.827, 0.0014], ["Ga", 0.9926, 0.9909, 0.0009], ["Ga", 0.1595, 0.3342, 0.0005], ["Ga", 0.3306, 0.6629, 0.0027], ["Ga", 0.3386, 0.1646, 0.0028], ["Ga", 0.4889, 0.4959, 0.9986], ["Ga", 0.6701, 0.8307, 0.998], ["Ga", 0.4963, 0.9936, 0.9995], ["Ga", 0.6628, 0.3277, 0.9999], ["Ga", 0.8341, 0.6622, 0.0015], ["Ga", 0.8287, 0.1593, 0.9996], ["N", 0.1594, 0.6573, 0.0137], ["N", 0.3323, 0.994, 0.0155], ["N", 0.1647, 0.1648, 0.0117], ["N", 0.3287, 0.4959, 0.0155], ["N", 0.5022, 0.8298, 0.0133], ["N", 0.5005, 0.3367, 0.0136], ["N", 0.6618, 0.6597, 0.012], ["N", 0.8309, 0.9946, 0.0147], ["N", 0.6614, 0.1613, 0.0134], ["N", 0.8301, 0.493, 0.0136], ["N", 0.9992, 0.8285, 0.0153], ["N", 0.9912, 0.3273, 0.014], ["Ga", 0.1648, 0.6647, 0.056], ["Ga", 0.3337, 0.9987, 0.0568], ["Ga", 0.166, 0.1667, 0.0556], ["Ga", 0.3332, 0.4993, 0.0568], ["Ga", 0.5014, 0.8337, 0.0558], ["Ga", 0.5011, 0.3351, 0.0561], ["Ga", 0.6655, 0.6659, 0.0552], ["Ga", 0.8327, 0.9993, 0.0562], ["Ga", 0.6661, 0.1659, 0.0557], ["Ga", 0.8335, 0.4988, 0.0558], ["Ga", 0.0002, 0.8329, 0.0568], ["Ga", 0.9985, 0.3329, 0.0558], ["N", 0.0, 0.5, 0.0699], ["N", 0.1667, 0.8333, 0.0699], ["N", 0.0, 0.0, 0.0699], ["N", 0.1667, 0.3333, 0.0699], ["N", 0.3333, 0.6667, 0.0699], ["N", 0.3333, 0.1667, 0.0699], ["N", 0.5, 0.5, 0.0699], ["N", 0.6667, 0.8333, 0.0699], ["N", 0.5, 0.0, 0.0699], ["N", 0.6667, 0.3333, 0.0699], ["N", 0.8333, 0.6667, 0.0699], ["N", 0.8333, 0.1667, 0.0699], ["Ga", 0.0, 0.5, 0.1122], ["Ga", 0.1667, 0.8333, 0.1122], ["Ga", 0.0, 0.0, 0.1122], ["Ga", 0.1667, 0.3333, 0.1122], ["Ga", 0.3333, 0.6667, 0.1122], ["Ga", 0.3333, 0.1667, 0.1122], ["Ga", 0.5, 0.5, 0.1122], ["Ga", 0.6667, 0.8333, 0.1122], ["Ga", 0.5, 0.0, 0.1122], ["Ga", 0.6667, 0.3333, 0.1122], ["Ga", 0.8333, 0.6667, 0.1122], ["Ga", 0.8333, 0.1667, 0.1122], ["N", 0.1667, 0.6667, 0.1261], ["N", 0.3333, 1.0, 0.1261], ["N", 0.1667, 0.1667, 0.1261], ["N", 0.3333, 0.5, 0.1261], ["N", 0.5, 0.8333, 0.1261], ["N", 0.5, 0.3333, 0.1261], ["N", 0.6667, 0.6667, 0.1261], ["N", 0.8333, 1.0, 0.1261], ["N", 0.6667, 0.1667, 0.1261], ["N", 0.8333, 0.5, 0.1261], ["N", 0.0, 0.8333, 0.1261], ["N", 1.0, 0.3333, 0.1261], ["Ga", 0.1667, 0.6667, 0.1683], ["Ga", 0.3333, 1.0, 0.1683], ["Ga", 0.1667, 0.1667, 0.1683], ["Ga", 0.3333, 0.5, 0.1683], ["Ga", 0.5, 0.8333, 0.1683], ["Ga", 0.5, 0.3333, 0.1683], ["Ga", 0.6667, 0.6667, 0.1683], ["Ga", 0.8333, 1.0, 0.1683], ["Ga", 0.6667, 0.1667, 0.1683], ["Ga", 0.8333, 0.5, 0.1683], ["Ga", 0.0, 0.8333, 0.1683], ["Ga", 1.0, 0.3333, 0.1683], ["N", 0.0, 0.5, 0.1822], ["N", 0.1667, 0.8333, 0.1822], ["N", 0.0, 0.0, 0.1822], ["N", 0.1667, 0.3333, 0.1822], ["N", 0.3333, 0.6667, 0.1822], ["N", 0.3333, 0.1667, 0.1822], ["N", 0.5, 0.5, 0.1822], ["N", 0.6667, 0.8333, 0.1822], ["N", 0.5, 0.0, 0.1822], ["N", 0.6667, 0.3333, 0.1822], ["N", 0.8333, 0.6667, 0.1822], ["N", 0.8333, 0.1667, 0.1822], ["Ga", 0.0, 0.5, 0.2245], ["Ga", 0.1667, 0.8333, 0.2245], ["Ga", 0.0, 0.0, 0.2245], ["Ga", 0.1667, 0.3333, 0.2245], ["Ga", 0.3333, 0.6667, 0.2245], ["Ga", 0.3333, 0.1667, 0.2245], ["Ga", 0.5, 0.5, 0.2245], ["Ga", 0.6667, 0.8333, 0.2245], ["Ga", 0.5, 0.0, 0.2245], ["Ga", 0.6667, 0.3333, 0.2245], ["Ga", 0.8333, 0.6667, 0.2245], ["Ga", 0.8333, 0.1667, 0.2245], ["N", 0.1667, 0.6667, 0.2383], ["N", 0.3333, 1.0, 0.2383], ["N", 0.1667, 0.1667, 0.2383], ["N", 0.3333, 0.5, 0.2383], ["N", 0.5, 0.8333, 0.2383], ["N", 0.5, 0.3333, 0.2383], ["N", 0.6667, 0.6667, 0.2383], ["N", 0.8333, 1.0, 0.2383], ["N", 0.6667, 0.1667, 0.2383], ["N", 0.8333, 0.5, 0.2383], ["N", 0.0, 0.8333, 0.2383], ["N", 1.0, 0.3333, 0.2383], ["H", 0.3333, 1.0, 0.2603], ["H", 0.1667, 0.1667, 0.2603], ["H", 0.3333, 0.5, 0.2603], ["H", 0.5, 0.8333, 0.2603], ["H", 0.6667, 0.6667, 0.2603], ["H", 0.6667, 0.1667, 0.2603], ["H", 0.8333, 0.5, 0.2603], ["H", 0.0, 0.8333, 0.2603], ["H", 1.0, 0.3333, 0.2603], ["O", 0.0419, 0.9386, 0.9095], ["O", 0.9603, 0.4865, 0.6453], ["Hf", 0.0139, 0.7375, 0.8079], ["O", 0.5077, 0.6187, 0.8909], ["O", 0.9522, 0.1289, 0.6962], ["Hf", 0.332, 0.0296, 0.6715], ["Hf", 0.1831, 0.1394, 0.8187], ["O", 0.522, 0.3087, 0.9074], ["O", 0.3925, 0.7154, 0.7234], ["O", 0.4556, 0.8976, 0.8131], ["Hf", 0.7216, 0.0047, 0.9303], ["O", 0.9033, 0.1512, 0.7502], ["O", 0.9921, 0.9521, 0.9618], ["O", 0.2251, 0.2029, 0.9262], ["Hf", 0.8682, 0.1158, 0.8244], ["Hf", 0.1841, 0.0202, 0.9446], ["B", 0.9165, 0.1951, 0.8863], ["B", 0.8323, 0.4459, 0.657], ["O", 0.8245, 0.1341, 0.9612], ["O", 0.6188, 0.9151, 0.7161], ["O", 0.3751, 0.7196, 0.6459], ["O", 0.7075, 0.838, 0.9586], ["O", 0.1857, 0.021, 0.8621], ["O", 0.7161, 0.8283, 0.9039], ["O", 0.4515, 0.1502, 0.7044], ["O", 0.9058, 0.0904, 0.9049], ["B", 0.5268, 0.5245, 0.6735], ["O", 0.3272, 0.3105, 0.8764], ["Hf", 0.8336, 0.7852, 0.9321], ["O", 0.916, 0.5113, 0.8222], ["O", 0.0539, 0.4358, 0.7969], ["O", 0.4554, 0.9711, 0.6431], ["Hf", 0.2328, 0.4591, 0.7849], ["O", 0.0272, 0.7239, 0.7633], ["Hf", 0.1129, 0.1596, 0.6702], ["O", 0.8544, 0.6898, 0.6445], ["O", 0.1571, 0.6685, 0.9129], ["O", 0.7063, 0.3539, 0.6453], ["O", 0.5931, 0.6646, 0.6802], ["O", 0.3132, 0.9775, 0.917], ["O", 0.8322, 0.5036, 0.6843], ["B", 0.3828, 0.0959, 0.7294], ["O", 0.28, 0.8347, 0.8671], ["Hf", 0.3344, 0.808, 0.9349], ["B", 0.4214, 0.845, 0.6574], ["B", 0.2984, 0.5066, 0.9529], ["O", 0.0163, 0.1265, 0.7933], ["O", 0.8547, 0.7708, 0.8018], ["O", 0.3293, 0.6535, 0.9622], ["O", 0.8781, 0.531, 0.7343], ["Hf", 0.138, 0.9358, 0.7502], ["O", 0.994, 0.73, 0.8521], ["O", 0.2813, 0.4986, 0.9219], ["Hf", 0.7959, 0.4922, 0.9353], ["Hf", 0.1218, 0.8304, 0.8859], ["O", 0.4909, 0.4742, 0.6466], ["O", 0.2769, 0.341, 0.8087], ["O", 0.0039, 0.984, 0.6457], ["B", 0.5707, 0.7492, 0.9016], ["O", 0.1948, 0.8429, 0.9622], ["O", 0.6567, 0.5644, 0.929], ["O", 0.1399, 0.959, 0.7944], ["O", 0.506, 0.8192, 0.9136], ["B", 0.7918, 0.8452, 0.7924], ["Hf", 0.0748, 0.4621, 0.923], ["B", 0.025, 0.1432, 0.7628], ["Hf", 0.8588, 0.5303, 0.8659], ["O", 0.1749, 0.5154, 0.7373], ["O", 0.507, 0.1173, 0.8652], ["O", 0.6581, 0.3216, 0.959], ["O", 0.4963, 0.9762, 0.959], ["O", 0.8649, 0.6634, 0.962], ["O", 0.0424, 0.1402, 0.8471], ["O", 0.8302, 0.1686, 0.8639], ["Hf", 0.0295, 0.3058, 0.7214], ["O", 0.162, 0.0144, 0.6922], ["O", 0.2093, 0.3236, 0.7], ["O", 0.7658, 0.8506, 0.7633], ["O", 0.313, 0.1601, 0.6463], ["O", 0.8287, 0.265, 0.8104], ["O", 0.3347, 0.17, 0.7461], ["Hf", 0.5149, 0.1547, 0.9321], ["O", 0.8177, 0.8461, 0.6904], ["O", 0.8979, 0.669, 0.9031], ["O", 0.4929, 0.4369, 0.6972], ["O", 0.3834, 0.52, 0.7481], ["B", 0.965, 0.6685, 0.737], ["O", 0.4143, 0.4806, 0.9598], ["Hf", 0.4844, 0.2802, 0.8611], ["O", 0.8886, 0.352, 0.7094], ["B", 0.4822, 0.8353, 0.7097], ["O", 0.3203, 0.9577, 0.7366], ["O", 0.1502, 0.2787, 0.7549], ["O", 0.7614, 0.9207, 0.8122], ["B", 0.863, 0.4586, 0.7087], ["O", 0.3816, 0.1696, 0.8243], ["B", 0.701, 0.7881, 0.6708], ["Hf", 0.1272, 0.1447, 0.8882], ["O", 0.6663, 0.4534, 0.857], ["O", 0.6566, 0.127, 0.9148], ["O", 0.3699, 0.148, 0.9642], ["B", 0.9291, 0.401, 0.8093], ["O", 0.0092, 0.7727, 0.7165], ["O", 0.0439, 0.3177, 0.8916], ["O", 0.4232, 0.8733, 0.6868], ["O", 0.1645, 0.8499, 0.6498], ["B", 0.3168, 0.5887, 0.7347], ["Hf", 0.3551, 0.347, 0.7268], ["Hf", 0.9843, 0.8201, 0.6719], ["O", 0.8843, 0.4343, 0.9013], ["B", 0.3394, 0.7735, 0.8053], ["O", 0.0256, 0.0293, 0.7458], ["Hf", 0.4455, 0.4487, 0.9149], ["Hf", 0.3716, 0.9802, 0.8382], ["O", 0.9603, 0.4783, 0.9569], ["Hf", 0.8109, 0.9598, 0.7271], ["O", 0.6986, 0.8592, 0.6472], ["O", 0.1604, 0.4065, 0.9638], ["O", 0.1159, 0.2892, 0.6424], ["O", 0.2134, 0.7728, 0.81], ["O", 0.3422, 0.6593, 0.7955]]}, "structure_after_r2scan": {"lattice_angstrom": [[9.567, 5.524, 0.0], [-9.567, 5.524, 0.0], [0.0, 0.0, 46.284]], "sites_fractional": [["Ga", 0.9964, 0.5022, 0.6067], ["Ga", 0.1662, 0.8349, 0.6087], ["Ga", 0.0039, 0.0006, 0.606], ["Ga", 0.166, 0.3343, 0.6052], ["Ga", 0.3384, 0.6719, 0.607], ["Ga", 0.334, 0.1706, 0.6063], ["Ga", 0.502, 0.5015, 0.6083], ["Ga", 0.6694, 0.8346, 0.6081], ["Ga", 0.4971, 0.9973, 0.604], ["Ga", 0.6722, 0.3407, 0.6069], ["Ga", 0.8351, 0.67, 0.6057], ["Ga", 0.8361, 0.1694, 0.6], ["N", 0.1684, 0.6689, 0.5941], ["N", 0.3315, 0.0012, 0.5925], ["N", 0.1681, 0.1679, 0.5915], ["N", 0.3351, 0.503, 0.5936], ["N", 0.5061, 0.8359, 0.5918], ["N", 0.5026, 0.3351, 0.5931], ["N", 0.6663, 0.6686, 0.5931], ["N", 0.8362, 0.0016, 0.5927], ["N", 0.6662, 0.1675, 0.5931], ["N", 0.834, 0.5046, 0.591], ["N", 0.0039, 0.8357, 0.5919], ["N", 0.9999, 0.338, 0.5915], ["Ga", 0.167, 0.6676, 0.5512], ["Ga", 0.3315, 0.9998, 0.5504], ["Ga", 0.167, 0.1664, 0.55], ["Ga", 0.3344, 0.501, 0.5509], ["Ga", 0.5011, 0.833, 0.5501], ["Ga", 0.5003, 0.3339, 0.5508], ["Ga", 0.6664, 0.6665, 0.5508], ["Ga", 0.8336, 0.9983, 0.5498], ["Ga", 0.6653, 0.1672, 0.5497], ["Ga", 0.8335, 0.501, 0.5499], ["Ga", 0.001, 0.8333, 0.5503], ["Ga", 0.0015, 0.3358, 0.5493], ["N", 0.0, 0.5, 0.5363], ["N", 0.1667, 0.8333, 0.5363], ["N", 0.0, 0.0, 0.5363], ["N", 0.1667, 0.3333, 0.5363], ["N", 0.3333, 0.6667, 0.5363], ["N", 0.3333, 0.1667, 0.5363], ["N", 0.5, 0.5, 0.5363], ["N", 0.6667, 0.8333, 0.5363], ["N", 0.5, 0.0, 0.5363], ["N", 0.6667, 0.3333, 0.5363], ["N", 0.8333, 0.6667, 0.5363], ["N", 0.8333, 0.1667, 0.5363], ["Ga", 0.0, 0.5, 0.494], ["Ga", 0.1667, 0.8333, 0.494], ["Ga", 0.0, 0.0, 0.494], ["Ga", 0.1667, 0.3333, 0.494], ["Ga", 0.3333, 0.6667, 0.494], ["Ga", 0.3333, 0.1667, 0.494], ["Ga", 0.5, 0.5, 0.494], ["Ga", 0.6667, 0.8333, 0.494], ["Ga", 0.5, 0.0, 0.494], ["Ga", 0.6667, 0.3333, 0.494], ["Ga", 0.8333, 0.6667, 0.494], ["Ga", 0.8333, 0.1667, 0.494], ["N", 0.1667, 0.6667, 0.4801], ["N", 0.3333, 1.0, 0.4801], ["N", 0.1667, 0.1667, 0.4801], ["N", 0.3333, 0.5, 0.4801], ["N", 0.5, 0.8333, 0.4801], ["N", 0.5, 0.3333, 0.4801], ["N", 0.6667, 0.6667, 0.4801], ["N", 0.8333, 1.0, 0.4801], ["N", 0.6667, 0.1667, 0.4801], ["N", 0.8333, 0.5, 0.4801], ["N", 0.0, 0.8333, 0.4801], ["N", 1.0, 0.3333, 0.4801], ["Ga", 0.1667, 0.6667, 0.4379], ["Ga", 0.3333, 1.0, 0.4379], ["Ga", 0.1667, 0.1667, 0.4379], ["Ga", 0.3333, 0.5, 0.4379], ["Ga", 0.5, 0.8333, 0.4379], ["Ga", 0.5, 0.3333, 0.4379], ["Ga", 0.6667, 0.6667, 0.4379], ["Ga", 0.8333, 1.0, 0.4379], ["Ga", 0.6667, 0.1667, 0.4379], ["Ga", 0.8333, 0.5, 0.4379], ["Ga", 0.0, 0.8333, 0.4379], ["Ga", 1.0, 0.3333, 0.4379], ["N", 0.0, 0.5, 0.424], ["N", 0.1667, 0.8333, 0.424], ["N", 0.0, 0.0, 0.424], ["N", 0.1667, 0.3333, 0.424], ["N", 0.3333, 0.6667, 0.424], ["N", 0.3333, 0.1667, 0.424], ["N", 0.5, 0.5, 0.424], ["N", 0.6667, 0.8333, 0.424], ["N", 0.5, 0.0, 0.424], ["N", 0.6667, 0.3333, 0.424], ["N", 0.8333, 0.6667, 0.424], ["N", 0.8333, 0.1667, 0.424], ["Ga", 0.0, 0.5, 0.3817], ["Ga", 0.1667, 0.8333, 0.3817], ["Ga", 0.0, 0.0, 0.3817], ["Ga", 0.1667, 0.3333, 0.3817], ["Ga", 0.3333, 0.6667, 0.3817], ["Ga", 0.3333, 0.1667, 0.3817], ["Ga", 0.5, 0.5, 0.3817], ["Ga", 0.6667, 0.8333, 0.3817], ["Ga", 0.5, 0.0, 0.3817], ["Ga", 0.6667, 0.3333, 0.3817], ["Ga", 0.8333, 0.6667, 0.3817], ["Ga", 0.8333, 0.1667, 0.3817], ["N", 0.1667, 0.6667, 0.3679], ["N", 0.3333, 1.0, 0.3679], ["N", 0.1667, 0.1667, 0.3679], ["N", 0.3333, 0.5, 0.3679], ["N", 0.5, 0.8333, 0.3679], ["N", 0.5, 0.3333, 0.3679], ["N", 0.6667, 0.6667, 0.3679], ["N", 0.8333, 1.0, 0.3679], ["N", 0.6667, 0.1667, 0.3679], ["N", 0.8333, 0.5, 0.3679], ["N", 0.0, 0.8333, 0.3679], ["N", 1.0, 0.3333, 0.3679], ["H", 0.3333, 1.0, 0.3459], ["H", 0.1667, 0.1667, 0.3459], ["H", 0.3333, 0.5, 0.3459], ["H", 0.5, 0.8333, 0.3459], ["H", 0.6667, 0.6667, 0.3459], ["H", 0.6667, 0.1667, 0.3459], ["H", 0.8333, 0.5, 0.3459], ["H", 0.0, 0.8333, 0.3459], ["H", 1.0, 0.3333, 0.3459], ["Ga", 0.9958, 0.4942, 0.9973], ["Ga", 0.1663, 0.8299, 0.001], ["Ga", 0.9943, 0.9934, 0.0008], ["Ga", 0.1616, 0.3373, 0.0001], ["Ga", 0.3323, 0.666, 0.0024], ["Ga", 0.3402, 0.1671, 0.0026], ["Ga", 0.4907, 0.4987, 0.9985], ["Ga", 0.6718, 0.833, 0.9976], ["Ga", 0.4983, 0.9967, 0.9993], ["Ga", 0.6649, 0.3308, 0.9996], ["Ga", 0.836, 0.6647, 0.0011], ["Ga", 0.8304, 0.1616, 0.9994], ["N", 0.1613, 0.6602, 0.0135], ["N", 0.3342, 0.9966, 0.0153], ["N", 0.1666, 0.1677, 0.0117], ["N", 0.3304, 0.4988, 0.0154], ["N", 0.504, 0.8325, 0.0131], ["N", 0.5024, 0.3391, 0.0135], ["N", 0.6639, 0.6622, 0.012], ["N", 0.8324, 0.9968, 0.0145], ["N", 0.6633, 0.1642, 0.0132], ["N", 0.8321, 0.4956, 0.0135], ["N", 0.0007, 0.8307, 0.0151], ["N", 0.9933, 0.33, 0.0138], ["Ga", 0.1649, 0.6651, 0.0559], ["Ga", 0.3339, 0.9989, 0.0567], ["Ga", 0.1662, 0.167, 0.0554], ["Ga", 0.3333, 0.4996, 0.0567], ["Ga", 0.5017, 0.8341, 0.0556], ["Ga", 0.5014, 0.3354, 0.056], ["Ga", 0.6658, 0.6663, 0.0551], ["Ga", 0.8328, 0.9996, 0.0561], ["Ga", 0.6662, 0.1662, 0.0555], ["Ga", 0.8336, 0.4991, 0.0557], ["Ga", 0.0004, 0.8331, 0.0566], ["Ga", 0.9986, 0.3332, 0.0557], ["N", 0.0, 0.5, 0.0699], ["N", 0.1667, 0.8333, 0.0699], ["N", 0.0, 0.0, 0.0699], ["N", 0.1667, 0.3333, 0.0699], ["N", 0.3333, 0.6667, 0.0699], ["N", 0.3333, 0.1667, 0.0699], ["N", 0.5, 0.5, 0.0699], ["N", 0.6667, 0.8333, 0.0699], ["N", 0.5, 0.0, 0.0699], ["N", 0.6667, 0.3333, 0.0699], ["N", 0.8333, 0.6667, 0.0699], ["N", 0.8333, 0.1667, 0.0699], ["Ga", 0.0, 0.5, 0.1122], ["Ga", 0.1667, 0.8333, 0.1122], ["Ga", 0.0, 0.0, 0.1122], ["Ga", 0.1667, 0.3333, 0.1122], ["Ga", 0.3333, 0.6667, 0.1122], ["Ga", 0.3333, 0.1667, 0.1122], ["Ga", 0.5, 0.5, 0.1122], ["Ga", 0.6667, 0.8333, 0.1122], ["Ga", 0.5, 0.0, 0.1122], ["Ga", 0.6667, 0.3333, 0.1122], ["Ga", 0.8333, 0.6667, 0.1122], ["Ga", 0.8333, 0.1667, 0.1122], ["N", 0.1667, 0.6667, 0.1261], ["N", 0.3333, 1.0, 0.1261], ["N", 0.1667, 0.1667, 0.1261], ["N", 0.3333, 0.5, 0.1261], ["N", 0.5, 0.8333, 0.1261], ["N", 0.5, 0.3333, 0.1261], ["N", 0.6667, 0.6667, 0.1261], ["N", 0.8333, 1.0, 0.1261], ["N", 0.6667, 0.1667, 0.1261], ["N", 0.8333, 0.5, 0.1261], ["N", 0.0, 0.8333, 0.1261], ["N", 1.0, 0.3333, 0.1261], ["Ga", 0.1667, 0.6667, 0.1683], ["Ga", 0.3333, 1.0, 0.1683], ["Ga", 0.1667, 0.1667, 0.1683], ["Ga", 0.3333, 0.5, 0.1683], ["Ga", 0.5, 0.8333, 0.1683], ["Ga", 0.5, 0.3333, 0.1683], ["Ga", 0.6667, 0.6667, 0.1683], ["Ga", 0.8333, 1.0, 0.1683], ["Ga", 0.6667, 0.1667, 0.1683], ["Ga", 0.8333, 0.5, 0.1683], ["Ga", 0.0, 0.8333, 0.1683], ["Ga", 1.0, 0.3333, 0.1683], ["N", 0.0, 0.5, 0.1822], ["N", 0.1667, 0.8333, 0.1822], ["N", 0.0, 0.0, 0.1822], ["N", 0.1667, 0.3333, 0.1822], ["N", 0.3333, 0.6667, 0.1822], ["N", 0.3333, 0.1667, 0.1822], ["N", 0.5, 0.5, 0.1822], ["N", 0.6667, 0.8333, 0.1822], ["N", 0.5, 0.0, 0.1822], ["N", 0.6667, 0.3333, 0.1822], ["N", 0.8333, 0.6667, 0.1822], ["N", 0.8333, 0.1667, 0.1822], ["Ga", 0.0, 0.5, 0.2245], ["Ga", 0.1667, 0.8333, 0.2245], ["Ga", 0.0, 0.0, 0.2245], ["Ga", 0.1667, 0.3333, 0.2245], ["Ga", 0.3333, 0.6667, 0.2245], ["Ga", 0.3333, 0.1667, 0.2245], ["Ga", 0.5, 0.5, 0.2245], ["Ga", 0.6667, 0.8333, 0.2245], ["Ga", 0.5, 0.0, 0.2245], ["Ga", 0.6667, 0.3333, 0.2245], ["Ga", 0.8333, 0.6667, 0.2245], ["Ga", 0.8333, 0.1667, 0.2245], ["N", 0.1667, 0.6667, 0.2383], ["N", 0.3333, 1.0, 0.2383], ["N", 0.1667, 0.1667, 0.2383], ["N", 0.3333, 0.5, 0.2383], ["N", 0.5, 0.8333, 0.2383], ["N", 0.5, 0.3333, 0.2383], ["N", 0.6667, 0.6667, 0.2383], ["N", 0.8333, 1.0, 0.2383], ["N", 0.6667, 0.1667, 0.2383], ["N", 0.8333, 0.5, 0.2383], ["N", 0.0, 0.8333, 0.2383], ["N", 1.0, 0.3333, 0.2383], ["H", 0.3333, 1.0, 0.2603], ["H", 0.1667, 0.1667, 0.2603], ["H", 0.3333, 0.5, 0.2603], ["H", 0.5, 0.8333, 0.2603], ["H", 0.6667, 0.6667, 0.2603], ["H", 0.6667, 0.1667, 0.2603], ["H", 0.8333, 0.5, 0.2603], ["H", 0.0, 0.8333, 0.2603], ["H", 1.0, 0.3333, 0.2603], ["O", 0.0469, 0.9472, 0.9091], ["O", 0.963, 0.4924, 0.6452], ["Hf", 0.0228, 0.7535, 0.8072], ["O", 0.5117, 0.6257, 0.8905], ["O", 0.9654, 0.1409, 0.6953], ["Hf", 0.3365, 0.0279, 0.6718], ["Hf", 0.192, 0.1506, 0.8182], ["O", 0.529, 0.3178, 0.9072], ["O", 0.4238, 0.7418, 0.7286], ["O", 0.4637, 0.9098, 0.8134], ["Hf", 0.7243, 0.0114, 0.9299], ["O", 0.9176, 0.1691, 0.7489], ["O", 0.9961, 0.9569, 0.9617], ["O", 0.2299, 0.2095, 0.9258], ["Hf", 0.879, 0.1302, 0.8232], ["Hf", 0.1873, 0.0264, 0.9442], ["B", 0.9226, 0.2049, 0.8856], ["B", 0.8349, 0.4517, 0.6569], ["O", 0.8277, 0.1397, 0.961], ["O", 0.6324, 0.9385, 0.7128], ["O", 0.3742, 0.7151, 0.6457], ["O", 0.7112, 0.8431, 0.9584], ["O", 0.1911, 0.0288, 0.8612], ["O", 0.7207, 0.8342, 0.9036], ["O", 0.4616, 0.1457, 0.7037], ["O", 0.9056, 0.0976, 0.904], ["B", 0.5345, 0.5301, 0.6738], ["O", 0.3338, 0.3186, 0.8761], ["Hf", 0.837, 0.79, 0.9317], ["O", 0.9274, 0.523, 0.8212], ["O", 0.065, 0.4495, 0.7951], ["O", 0.4579, 0.9673, 0.6435], ["Hf", 0.2462, 0.4723, 0.7853], ["O", 0.0333, 0.7317, 0.763], ["Hf", 0.1258, 0.1662, 0.6701], ["O", 0.8547, 0.6939, 0.6444], ["O", 0.1626, 0.6741, 0.9128], ["O", 0.7088, 0.3585, 0.6453], ["O", 0.5997, 0.6705, 0.6803], ["O", 0.3175, 0.9843, 0.9168], ["O", 0.8349, 0.5105, 0.6841], ["B", 0.3929, 0.1014, 0.7291], ["O", 0.2856, 0.8432, 0.8672], ["Hf", 0.3388, 0.8148, 0.9344], ["B", 0.4204, 0.8397, 0.6577], ["B", 0.3032, 0.513, 0.9527], ["O", 0.0284, 0.1432, 0.7923], ["O", 0.8631, 0.7859, 0.7999], ["O", 0.3323, 0.6592, 0.9619], ["O", 0.8861, 0.5361, 0.7341], ["Hf", 0.1437, 0.9445, 0.7484], ["O", 0.9996, 0.7393, 0.8514], ["O", 0.2868, 0.5055, 0.9218], ["Hf", 0.8012, 0.4975, 0.9345], ["Hf", 0.1264, 0.8393, 0.8853], ["O", 0.4955, 0.4783, 0.6469], ["O", 0.2875, 0.3543, 0.8092], ["O", 0.0123, 0.9891, 0.6458], ["B", 0.5754, 0.7561, 0.9012], ["O", 0.1982, 0.8488, 0.9619], ["O", 0.6628, 0.5724, 0.9282], ["O", 0.1479, 0.9716, 0.793], ["O", 0.5112, 0.8264, 0.9133], ["B", 0.8008, 0.8606, 0.7905], ["Hf", 0.0808, 0.4683, 0.923], ["B", 0.0368, 0.1585, 0.7618], ["Hf", 0.8699, 0.5383, 0.8652], ["O", 0.1935, 0.5341, 0.7336], ["O", 0.5139, 0.1286, 0.8656], ["O", 0.6619, 0.3285, 0.9588], ["O", 0.5004, 0.9827, 0.9588], ["O", 0.8664, 0.6667, 0.9617], ["O", 0.0507, 0.1504, 0.8463], ["O", 0.8418, 0.1853, 0.8626], ["Hf", 0.0467, 0.3219, 0.7201], ["O", 0.1682, 0.0153, 0.6929], ["O", 0.2245, 0.3303, 0.6995], ["O", 0.7742, 0.8661, 0.7613], ["O", 0.3184, 0.1598, 0.6465], ["O", 0.84, 0.2783, 0.8086], ["O", 0.347, 0.181, 0.7444], ["Hf", 0.5181, 0.1618, 0.9317], ["O", 0.8239, 0.8551, 0.6898], ["O", 0.9043, 0.6748, 0.9027], ["O", 0.5039, 0.4436, 0.6975], ["O", 0.3955, 0.5335, 0.7489], ["B", 0.9705, 0.6741, 0.737], ["O", 0.42, 0.4879, 0.9597], ["Hf", 0.4933, 0.2915, 0.8609], ["O", 0.9052, 0.3658, 0.7074], ["B", 0.4936, 0.8493, 0.7102], ["O", 0.3291, 0.9652, 0.7381], ["O", 0.1641, 0.295, 0.7543], ["O", 0.7709, 0.9368, 0.8101], ["B", 0.8724, 0.4674, 0.7081], ["O", 0.39, 0.1812, 0.8243], ["B", 0.7057, 0.7946, 0.6707], ["Hf", 0.1326, 0.155, 0.8879], ["O", 0.6783, 0.462, 0.8567], ["O", 0.6602, 0.1342, 0.9146], ["O", 0.3722, 0.1539, 0.964], ["B", 0.9404, 0.4148, 0.8077], ["O", 0.0125, 0.7768, 0.7162], ["O", 0.0533, 0.3235, 0.8916], ["O", 0.4159, 0.8624, 0.6872], ["O", 0.1657, 0.8496, 0.6497], ["B", 0.3351, 0.608, 0.7352], ["Hf", 0.3672, 0.3609, 0.7277], ["Hf", 0.9861, 0.8218, 0.6718], ["O", 0.8921, 0.4405, 0.9008], ["B", 0.3471, 0.7865, 0.8054], ["O", 0.0376, 0.045, 0.7452], ["Hf", 0.4512, 0.4575, 0.9147], ["Hf", 0.3783, 0.991, 0.8386], ["O", 0.9641, 0.4836, 0.9568], ["Hf", 0.8209, 0.9775, 0.7255], ["O", 0.6999, 0.8632, 0.647], ["O", 0.165, 0.4113, 0.9635], ["O", 0.1249, 0.2939, 0.6425], ["O", 0.2214, 0.7873, 0.8097], ["O", 0.3493, 0.6719, 0.7958]]}, "definitions": "The barrier for holes is the channel's valence edge less the insulator's, and that for electrons is the insulator's conduction edge less the channel's. By our own rule, the glass's valence edge passes over one filled level for every 20 anions, which in oxides usually puts it 0.2 to 0.7 eV under the highest, and with nitrogen can put it further. Its conduction edge passes over up to as many empty levels that are spread over fewer than ten atoms.", "run_times": ["r²SCAN and HSE06 on the channel's crystal (4 atoms): 11 s on 16 vCPUs (Intel Xeon).", "melt, quench and vibrations of the glass with PET-MAD, 6 runs (112 atoms): 1,293 to 2,456 s each on 4 vCPUs (AMD EPYC, Intel Xeon).", "r²SCAN relaxation of the glass in the DFT code, 6 runs (112 atoms): 254 to 1,064 s each on 16 vCPUs (AMD EPYC, Intel Xeon).", "levels of the glass in the DFT code, once with HSE06 and twice with dielectric-dependent PBE0, 6 runs (112 atoms): 406 to 943 s each on 16 vCPUs (AMD EPYC, Intel Xeon).", "melt and quench of the insulator on the channel with PET-MAD, 10 runs (289 atoms): 591 to 1,967 s each on 16 vCPUs (AMD EPYC, Intel Xeon).", "r²SCAN relaxation of the stack in the DFT code, 10 runs (379 atoms): 438 to 1,733 s each on 16 vCPUs (Intel Xeon)."]}